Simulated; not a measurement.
{"formula": "Mg0.25Zn0.75Te", "space_group": "P6_3mc", "property": "random alloy", "of": {"alloy": "Mg1-xZnxTe", "x": 0.75}, "method": {"name": "r²SCAN+rVV10 on a special quasirandom cell of 88 atoms, at 0 K and without the entropy of mixing; the gap is HSE06's without spin–orbit coupling, self-consistent on one k-point, plus what a dense mesh adds in the end members, and with degenerate band edges averaged", "program": "The DFT code, and icet 4.0 for the arrangement", "known_error": "In our tests on 14 alloys of tetrahedral semiconductors, the gap (with spin–orbit coupling, where that was calculated) was on average 0.2 eV narrower than the measured one (mostly at low temperature); outside the nitrides the bowing was on average 0.1 eV off, and usually too small; and six alloys' interaction parameters lay on average 0.03 eV from those fitted to phase diagrams, usually above."}, "notes": ["The gap with spin–orbit coupling is HSE06's, less the 0.27 eV that the coupling takes from the end members' gaps in r²SCAN+rVV10, in proportion.", "The distances are means over each shared site's 4 nearest atoms.", "The formation energy is relative to hcp Mg, hcp Zn and trigonal Te."], "values": {"band_gap_eV": 2.49, "band_gap_with_spin_orbit_eV": 2.22, "gap_type": "direct", "valence_top_at": "Γ", "conduction_bottom_at": "Γ", "bowing_at_this_x_eV": 0.62, "end_members_gaps_in_this_structure_eV": {"MgTe": 3.38, "ZnTe": 2.35}, "mixing_energy_meV_per_atom": 12.5, "interaction_parameter_eV_per_shared_site": 0.134, "formation_energy_eV_per_atom": -0.641, "density_g_per_cm3": 5.16, "volume_Å3_per_atom": 29.4, "volume_above_vegards_law_percent": 0.0, "mean_nearest_neighbour_distances_Å": {"Mg–Te": 2.76, "Zn–Te": 2.64}}, "measured": ["Measured on undoped MgZn3Te4 (alloy, F-43m): band gap 2.4 eV (UV-vis-NIR transmittance)."], "structure": {"cell": {"a": 4.355, "c": 7.159}, "sites": [[{"Mg": 0.25, "Zn": 0.75}, "2b", "1/3", "2/3", 0], ["Te", "2b", "1/3", "2/3", 0.3739]], "relaxed_in": "r²SCAN+rVV10", "starting_structure": "one between the relaxed MgTe and ZnTe, both begun in the structure of MgTe, which is a measured one from the Crystallography Open Database"}, "ground_state": {"method": "r²SCAN+rVV10", "program": "dft", "energy_above_hull_meV_per_atom": 17}, "notes_on_the_results": {"notes": ["Among measured and predicted phases the hull is of ZnTe (F-43m) and MgTe (P6_3mc), and lies 4 meV per atom below the end members in this structure, from which the mixing energy is taken.", "The structure is the supercell's average, in MgTe's symmetry, and the atoms lie up to 0.18 Å from its sites. A learned potential took the relaxation's first steps, and DFT finished it.", "Another structure of this formula, one from Alexandria in space group I-42m, lies 3 meV per atom below the crystal, which counts as a tie, and has nearly the same volume."]}, "run_times": {"this_property": ["r²SCAN+rVV10 single point, 7 runs (4 atoms): from 4 s (75 k-points) to 11 s (176 k-points) on 4 vCPUs, summing to 51 s.", "r²SCAN+rVV10 relaxation, 2 runs (4 atoms): 7 s (75 k-points, 4 steps) and 8 s (108 k-points, 5 steps) on 4 vCPUs (AMD EPYC).", "r²SCAN+rVV10 relaxation (88 atoms, 2×2×2 k-mesh, 4 steps): 3.0 min on 16 vCPUs (AMD EPYC).", "r²SCAN+rVV10 single point with band energies, 6 runs (4 atoms): from 4 s (75 k-points, bands at 3 k-points) to 14 s (75 k-points, bands at 60 k-points) on 4 vCPUs, summing to 46 s.", "r²SCAN+rVV10 single point with band energies (88 atoms, 1 k-point, bands at 1 k-point): 27 s on 16 vCPUs (AMD EPYC).", "r²SCAN+rVV10+SOC single point with band energies, 3 runs (4 atoms): from 8 s (75 k-points, bands at 9 k-points) to 11 s (22 k-points, bands at 4 k-points) on 4 vCPUs, summing to 28 s.", "r²SCAN+rVV10+SOC single point with band energies (4 atoms, 75 k-points, with a search for the band edges over many further k-points): 5 s on 16 vCPUs (AMD EPYC).", "The learned potential PET-MAD, first guess at the structure, which DFT may not use (4 atoms): 12 s on 4 vCPUs (AMD EPYC).", "The learned potential PET-MAD, relaxations of the shaken end members, with the choice of their supercell (88 atoms): 53 s on 4 vCPUs (AMD EPYC).", "HSE06 single point with band energies, 4 runs (4 atoms, bands at 4 k-points): from 11 s (48 k-points) to 20 s (22 k-points) on 16 vCPUs (AMD EPYC), summing to 69 s.", "icet and the learned potential PET-MAD, search for a special quasirandom structure, and its relaxation to start DFT from (88 atoms): 35 s on 4 vCPUs (AMD EPYC).", "HSE06 single point with unfolded bands (88 atoms, 1 k-point, bands at 1 k-point): 16 min on 32 vCPUs (AMD EPYC).", "Together these used 10 vCPU-hours.", "Of these, the runs added for a random alloy's supercell (methods run: r²SCAN+rVV10, a learned potential, HSE06, r²SCAN+rVV10+SOC) used 10 vCPU-hours.", "A calculation may also rest on runs that weren't added for it.", "Its runs, timed or not, include those on its pure end members."]}}